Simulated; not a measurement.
{"formula": "In5S7", "space_group": "C2/m", "property": "optical response and colour of a metal", "method": {"name": "r²SCAN", "program": "dft", "known_error": "In our tests on 21 metals, its reflectance near 633 nm missed the measured one by 4 percentage points in the median, but by 19 to 28 in copper, TiN and AuAl₂, and in an earlier test by 38 in VN."}, "notes": ["The spectrum is that of independent particles, without local fields or spin–orbit coupling. The free electrons' damping isn't calculated, but taken as 0.1 eV. The transitions between bands are smeared by 0.1 eV, and their lifetimes, which would smooth peaks and dips, are left out.", "A reflectance is a flat surface's at normal incidence, and the colour is that of its mirror reflection in daylight. They and ε are means over polarisations. The film is free-standing and has that mean ε, and the sunlight is AM1.5G. The sphere is far smaller than the wavelength, and a value for a range is a mean over photon energy. The dip is the lowest clear local minimum from 390 to 750 nm, and its place is only rough.", "The lowest plasmon is taken as the first energy at which ε₁ rises through zero with an ε₂ under 2, or under 5 if that zero is sharp. The strongest peak of energy loss can lie far higher."], "values": {"unscreened_plasma_energy_of_free_electrons_eV": 2.21, "least_unscreened_plasma_energy_over_polarisations_eV": 0.46, "polarisation_of_plasmon_and_onset": "in the direction in which the crystal conducts best", "lowest_plasmon_eV": 1.22, "interband_onset_eV": 0.56, "width_of_clear_window_above_plasmon_eV": 0.87, "reflectance_percent": {"450 nm": 24, "550 nm": 28, "633 nm": 27, "650 nm": 26}, "permittivity_at_633_nm": {"ε1": 9.7, "ε2": 2.3}, "dip_in_reflectance": {"wavelength_nm": 450, "reflectance_percent": 24}, "interband_ε2": {"0.5 eV": 1.3, "0.75 eV": 2.1, "1 eV": 2.8, "1.25 eV": 3.1, "1.5 eV": 1.0, "2 eV": 2.7, "3 eV": 3.7, "5 eV": 9.5}, "colour_CIELAB": {"L*": 60, "a*": -3, "b*": 4, "C*": 5}, "sunlight_absorbed_by_an_opaque_piece_percent": 71, "daylight_through_a_10_nm_film_percent": 58, "width_of_hyperbolic_range_eV": 0.83, "absorption_of_a_small_sphere_in_water_um2_per_um3": {"400 to 700 nm": 5.9, "700 to 1350 nm": 6.9}, "mean_interband_ε2_from_800_to_2500_nm": 2.3}, "structure": {"cell": {"a": 12.729, "b": 3.791, "c": 11.474, "beta": 97.62}, "sites": [["In", "2a", 0, 0, 0], ["In", "4i", 0.3013, 0, 0.1511], ["In", "4i", 0.375, 0, 0.5621], ["S", "2c", 0, 0, 0.5], ["S", "4i", 0.0629, 0, 0.8041], ["S", "4i", 0.2409, 0, 0.3604], ["S", "4i", 0.3467, 0, 0.93]], "relaxed_in": "r²SCAN", "starting_structure": "a calculated one from the Alexandria database"}, "ground_state": {"method": "r²SCAN", "program": "dft", "energy_above_hull_meV_per_atom": 84, "magnetic_order": "none"}, "notes_on_the_results": {"notes": ["The free electrons' plasma energy is 2.21 eV (3.5 along b, 1.4 along a and 0.5 perpendicular to the ab plane). The plasmon is given for light polarised in the direction in which the crystal conducts best. With the transitions between bands, the lowest plasmon lies at 1.22 eV, where that polarisation's ε₁ rises through zero and ε₂, with the free electrons' part, is 1.2.", "Up to 8 eV, the mean ε₂ of the transitions between bands has local peaks of 3.9 at 1.1 eV, 5.2 at 2.4 eV and 11 at 4.3 eV. For light polarised in the direction in which the crystal conducts best, the ε₂ of the transitions between bands first reaches 1 at 0.56 eV. It stays under 1 from the plasmon up to 2.09 eV, which is a clear window of 0.87 eV.", "At 633 nm, by axis, ε is 6.5 + 0.72i along b, 9.6 + 1.9i at 38° from a and 13 + 4.3i at 30° from c. Depending on the polarisation, the reflectance runs from 19 to 33%, a contrast of 14 points.", "Between 0.5 and 5 eV, a small sphere of it in water absorbs with its most prominent peak at 1.03 eV, where its cross-section for each volume is 26 μm² per μm³ and ε is −3.5 + 1.5i for the polarisation that absorbs most. By 5 eV that cross-section has risen further, to 37. The sphere's plasmon needs ε₁ near −3.5 and a small ε₂.", "From 0.3 eV, the lowest energy that is looked at, to 1.13 eV the crystal is hyperbolic: ε₁ is negative for one polarisation and positive for another, and in both larger in size than ε₂. The loss matters least at 0.51 eV, where ε is −37 + 9.7i along b and 11 + 1.2i along c. Its upper end is set by the negative ε₁, and just beyond it ε is −1.2 + 1.3i along b."]}, "run_times": {"this_property": ["r²SCAN single point with independent-particle optics (12 atoms, 225 k-points, 77 empty bands): 13 min on 16 vCPUs (AMD EPYC)."]}}